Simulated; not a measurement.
{"formula": "HoFeO3", "space_group": "Pnma", "property": "relaxed structure and ground state", "method": {"name": "r²SCAN", "program": "our DFT code", "in_general": "The crystal is relaxed with density functional theory in our DFT code, a plane-wave PAW code, using r²SCAN, a meta-GGA functional, with spin. DFT starts from a learned potential's guess (PET-MAD or PET-OMat) where that lies near the starting structure, and from the starting structure too where the guess goes far. A few collinear magnetic orders are tried wherever a moment survives, and the relaxation keeps the starting symmetry unless such an order lowers it. All this is at 0 K, for perfectly ordered crystals, without zero-point energy, spin–orbit coupling, a Hubbard U or long-range dispersion forces.", "caveats": ["Holding 4f in the core leaves false steps in formation energy. Beyond La's own error against measurement, our sesquioxides in plain r²SCAN are bound too weakly by 0.4 eV for each Pr, 0.25 for Nd and 0.1 for Sm, and too strongly by up to 0.1 for Tb to Er and 0.2 for Tm.", "The steps are smaller in alloys. The energy above competing phases mostly cancels these steps. A frozen 4f shell overstates the lanthanides' contraction. In our r²SCAN tests against measured cells, insulators' volumes were typically 2% too large with Pr or Nd and 1 to 2% too small with Dy to Tm, against 0.5% too large with Y, La or Lu.", "Our PAW files hold the 4f electrons of Ho in the core, as those of a trivalent ion, so its 4f moments and levels are left out unless a method treats that shell by name."]}, "notes": ["Ho is calculated as trivalent, with its 4f electrons held in the core, so their moment and levels are left out. Its PAW file is pslibrary's, regenerated by Quantum ESPRESSO 7.5's atomic code with an added f projector that was set by agreement with VASP.", "Holding 4f in the core leaves false steps in formation energy. Beyond La's own error against measurement, our sesquioxides in plain r²SCAN are bound too weakly by 0.4 eV for each Pr, 0.25 for Nd and 0.1 for Sm, and too strongly by up to 0.1 for Tb to Er and 0.2 for Tm. Gd's and Lu's, with 4f in the valence, are 0.15 and 0.2 too weak on that scale. The steps are smaller in alloys. The energy above competing phases mostly cancels these steps. A frozen 4f shell overstates the lanthanides' contraction. In our r²SCAN tests against measured cells, insulators' volumes were typically 2% too large with Pr or Nd and 1 to 2% too small with Dy to Tm, against 0.5% too large with Y, La or Lu."], "values": {"volume_Å3_per_atom": 11.06, "density_g_per_cm3": 8.07, "band_gap_eV": 1.64, "least_direct_gap_eV": 1.64, "magnetic_order_without_4f_moments": "antiferromagnetic", "net_spin_moment_without_4f_moments_μB_per_formula_unit": 0.0, "largest_atomic_spin_moment_without_4f_moments_μB": 3.8}, "structure": {"cell": {"a": 5.587, "b": 7.571, "c": 5.232}, "sites": [["Ho", "4c", 0.0722, 0.25, 0.4794], ["Fe", "4a", 0, 0, 0], ["O", "4c", 0.4588, 0.25, 0.6154], ["O", "8d", 0.1942, 0.5589, 0.6913]], "relaxed_in": "r²SCAN", "starting_structure": "a measured one from the Crystallography Open Database", "before_relaxation": {"space_group": "Pnma", "cell": {"a": 5.591, "b": 7.602, "c": 5.278}, "sites": [["Ho", "4c", 0.068, 0.25, 0.4822], ["Fe", "4a", 0, 0, 0], ["O", "4c", 0.4605, 0.25, 0.6091], ["O", "8d", 0.1948, 0.556, 0.6924]]}}, "measured": ["Measured at an unlisted temperature: a = 5.591 Å, b = 7.602 Å and c = 5.278 Å (Marezio et al., Acta Crystallographica B 26, 2008, 1970; COD 2107086). The relaxed volume is 1.4% smaller. In the measured cell, the relaxed fractional coordinates put every atom within 0.04 Å of its measured place."], "notes_on_the_results": {"notes": ["Relaxed HoFeO₃: space group Pnma, 20 atoms in the primitive cell, 11.06 Å³ per atom, 8.07 g/cm³", "Neighbours: Ho has 8 O at 2.21 to 2.68 Å [1 more O at 3.18 Å]. Fe has 6 O (4 at 2.00 and 2 at 2.03 Å) [FeO₆ octahedron]. O1 has 2 Fe at 2.00 Å (142° apart) and 2 Ho at 2.21 and 2.27 Å. O2 has 2 Fe at 2.00 and 2.03 Å (144° apart) and 3 Ho (1 at 2.26, 1 at 2.46 and 1 at 2.68 Å). The shortest Ho–Fe distance is 3.05 Å, Ho–Ho 3.68 Å and Fe–Fe 3.79 Å.", "Formation energy: −2.851 eV per atom, from hcp Ho (space group P6_3/mmc), ferromagnetic bcc Fe (space group Im-3m) and O₂ molecules.", "Magnetism: antiferromagnetic, with no net moment. Spins are opposed in all of the Fe–Fe pairs at 3.79 Å and in all at 3.83 Å. The spins form alternating (110) layers, 2.2 Å apart. The pairs that O bridges at over 140° are Fe–O–Fe at 3.79 Å (142°) and 3.83 Å (144°), all opposed. The moments within atomic spheres, whose radii are about 0.4 of each atom's shortest bond and so grow with it, are Fe ±3.80 μB. Ho's 4f moment is left out, since its 4f electrons are held in the core.", "This is the lowest state found from 18 collinear starts. On the structure relaxed from parallel spins, rougher runs with fewer k-points give the states these energies in meV per Fe, by the share of Fe–Fe pairs that are opposed: this order (all at 3.80 Å, all at 3.84 Å and none at 5.26 Å), −271; half at 3.80 Å, all at 3.84 Å and none at 5.26 Å, −235; none at 3.80 Å, all at 3.84 Å and none at 5.26 Å, −197; all at 3.80 Å, half at 3.84 Å and none at 5.26 Å, −193; parallel, 0. With each relaxed and with the full k-points, this state lies 280 meV per Fe below parallel spins. The list leaves out further states, from −190 up.", "Band gap (r²SCAN): 1.64 eV, direct, at the zone-boundary point k = (0, 0.5, 0.5). Here k is in the reciprocal axes of the conventional cell."]}, "run_times": {"this_calculation": ["The learned potential PET-OMat, first guess at the structure, which DFT may not use (20 atoms): 7 s on 4 vCPUs (AMD EPYC).", "Our DFT code, r²SCAN single point, 5 runs (20 atoms): from 16 s (72 k-points, light settings) to 39 s (54 k-points, spin-polarised) on 4 vCPUs, summing to 2.3 min.", "Our DFT code, r²SCAN single point, 19 runs (spin-polarised): from 10 s (20 atoms, 72 k-points, light settings) to 31 s (40 atoms, 36 k-points, light settings) on 16 vCPUs, summing to 5.5 min.", "Our DFT code, r²SCAN relaxation, 2 runs (20 atoms, spin-polarised): 36 s (54 k-points, 7 steps) and 37 s (90 k-points, 6 steps) on 16 vCPUs (AMD EPYC).", "Our DFT code, r²SCAN single point with band energies, 2 runs (20 atoms, 180 k-points, spin-polarised): 23 s (bands at 10 k-points) and 24 s (bands at 102 k-points) on 16 vCPUs (AMD EPYC).", "Together these used 2.2 vCPU-hours."]}}